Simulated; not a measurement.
{"formula": "CaScSn6", "space_group": "P4/mmm", "property": "plasma frequency and Fermi velocity", "method": {"name": "r²SCAN", "program": "The DFT code and BoltzTraP2 26.3.1", "known_error": "In our tests on 28 metals, its plasma frequencies missed the measured ones by 13% in the median and were mostly too high, most of all in the magnets Fe and FeSn, at 1.7 and 2.6 times the measured."}, "notes": ["BoltzTraP2 interpolated the bands from 11774 irreducible k-points. The sums over the Fermi surface are at 300 K, without spin–orbit coupling. The plasma frequency is Drude's, unscreened. All electrons are taken to have one mean free path λ, which isn't calculated. Correlations that make electrons heavier are left out.", "The remaining notes are on the crystal's structure and ground state.", "r²SCAN puts grey tin, the reference for Sn, about 0.1 eV per atom too far below white tin, the metal (against the real difference in Mehl et al., arXiv:2010.07168). So a metal's formation energy can be about 0.1 eV too high for each Sn atom, as our fit to measured intermetallics also finds, with a wide scatter. That changes its energy above the hull only where elemental Sn is a competing phase."], "values": {"plasma_frequency_eV": 5.62, "rms_fermi_velocity_1e5_m_per_s": 8.63, "resistivity_times_mean_free_path_1e-16_ohm_m2": 14.3, "lowest_plasma_frequency_eV": 5.44, "highest_plasma_frequency_eV": 5.7, "resistivity_times_mean_free_path_along_best_axis_1e-16_ohm_m2": 14.0, "resistivity_times_mean_free_path_along_worst_axis_1e-16_ohm_m2": 14.8}, "structure": {"cell": {"a": 4.694, "c": 9.214}, "sites": [["Ca", "1a", 0, 0, 0], ["Sc", "1b", 0, 0, 0.5], ["Sn", "1c", 0.5, 0.5, 0], ["Sn", "1d", 0.5, 0.5, 0.5], ["Sn", "4i", 0, 0.5, 0.2587]], "relaxed_in": "r²SCAN", "starting_structure": "a calculated one from the Alexandria database"}, "ground_state": {"method": "r²SCAN", "program": "dft", "energy_above_hull_meV_per_atom": 88, "magnetic_order": "none"}, "notes_on_the_results": {"notes": ["The plasma frequency is 5.70 eV in the ab plane and 5.44 along c, with a root mean square of 5.62. On their own k-mesh, these sums have 0.41 states per eV and atom at the Fermi level.", "The resistivity times λ is 14.0 × 10⁻¹⁶ Ω m² in the ab plane and 14.8 along c, with a harmonic mean of 14.3."]}, "run_times": {"this_property": ["r²SCAN single point with band energies, 2 runs (8 atoms, 216 k-points): 18 s (bands at 50 k-points) and 47 s (bands at 108 k-points) on 4 vCPUs.", "r²SCAN single point with band energies, 16 runs (8 atoms, 216 k-points): from 10 s (bands at 256 k-points) to 64 s (bands at 2,355 k-points) on 16 vCPUs (AMD EPYC), summing to 7.8 min.", "BoltzTraP2, band interpolation and Boltzmann transport, 5 runs (8 atoms, 6 bands): from 5 s (50 irreducible k-points) to 27 s (1,680 irreducible k-points) on 4 vCPUs (AMD EPYC), summing to 60 s.", "BoltzTraP2, band interpolation and Boltzmann transport, 2 runs (8 atoms, 6 bands): 1.7 min (4,410 irreducible k-points) and 15 min (11,774 irreducible k-points) on 32 vCPUs (AMD EPYC).", "Together these used 11 vCPU-hours."]}}